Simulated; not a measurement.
{"formula": "Nb2CS", "space_group": "P6_3/mmc", "property": "dilute substitutional solute", "of": {"solute": "Cu"}, "method": {"name": "r²SCAN supercell, relaxed in a fixed cell and corrected for its strain", "program": "dft", "known_error": "In pure non-magnetic metals, plain r²SCAN missed 22 measured heats of solution by 0.13 eV on average and up to 0.5, 32 changes of volume by 0.6 Å³ and up to 3.8, with transition metals' the worst, and 18 bindings with a vacancy by 0.07 eV and up to 0.2, and all three heats at saturation were 0.3 to 0.7 eV too high; no compound was checked."}, "notes": ["One atom of Cu took the place of one of S or C or Nb in a supercell of 72 atoms that repeats every 10.0 Å, and the atoms were relaxed in the fixed cell. Each of three unlike sites was calculated.", "Only the kinds of vacancy beside the solute were calculated, and the host's commonest may be another."], "structure": {"cell": {"a": 3.325, "c": 11.542}, "sites": [["Nb", "4f", "1/3", "2/3", 0.5941], ["C", "2a", 0, 0, 0], ["S", "2c", "1/3", "2/3", 0.25]], "relaxed_in": "r²SCAN", "starting_structure": "a calculated one from the Materials Project"}, "values": {"replaces": "S", "heat_of_solution_from_its_element_eV": 0.32, "chemical_potential_of_the_replaced_atom_for_that_heat_from_its_element_eV": -2.07, "heat_of_solution_at_saturation_eV": 0.32, "change_of_volume_Å3_per_solute_atom": -2.4, "strongest_binding_with_a_neighbouring_vacancy_that_is_not_rare_at_that_chemical_potential_eV": -0.32, "that_vacancy_is_of": "S"}, "ground_state": {"method": "r²SCAN", "program": "dft", "energy_above_hull_meV_per_atom": 18, "magnetic_order": "none"}, "notes_on_the_results": {"notes": ["Its heat of solution on S is 0.32 eV, counted from fcc Cu (space group Fm-3m). That is for the growth of the host that favours the solute most, with a chemical potential, counted from the element at 0 K, of −2.07 eV for S, in equilibrium with solid Nb₂C from the Materials Project, solid Nb₃S₄ from the Materials Project and solid Nb₆C₅ (structure by analogy). The heat would be 1.32 eV on C and 1.91 eV on Nb, in the growth that favours each. None of the compounds of Cu that were calculated would form first in that growth, so the heat at saturation is the same. The higher the heat at saturation, the less dissolves.", "With the Cu on S, relaxing moves the nearest atoms: 6 Nb by 0.02 Å inwards. The Cu stays on the site, and as nearest neighbours has 6 Nb at 2.61 Å. By the cell's stress and the host's bulk modulus, each atom of Cu would shrink the crystal by 2.4 Å³, or 17% of a mean atom's volume. The Cu has next to no moment.", "On C the Cu would change the volume by +7.7 Å³, and has 6 Nb at 2.44 Å. On Nb it would change the volume by −1.1 Å³, and has 3 C at 2.09 Å and 3 S at 2.75 Å.", "Its binding energy with a vacancy of S at 3.33 Å is −0.32 eV, so they repel. There the Cu, which is on S, moves 0.05 Å towards the empty site. With other neighbours it is −0.70 eV for Nb at 2.63 Å. Each is counted from the solute and the vacancy in cells of their own, with every cell corrected for its strain. A lone vacancy takes 0.64 eV on S and 1.05 eV on Nb, in the growth for which the heat of solution is given. A kind that takes over 0.3 eV more than the cheapest is rare, and its binding doesn't count.", "No site between the atoms was calculated. Each cell was relaxed again after the Cu, or a lone vacancy's neighbour, had been pushed 0.3 Å off its place, so that no symmetry could hold it. That gained no more than 0.02 eV. A lower form may still have been missed. Zero-point motion and the entropy of vibrations are left out."]}, "run_times": {"this_property": ["Choice of a supercell: 4 s on 16 vCPUs (AMD EPYC).", "r²SCAN single point, 3 runs (8 atoms, 1,620 k-points): 19 s each on 4 vCPUs, summing to 57 s.", "r²SCAN single point, 16 runs: from 30 s (71 atoms, 3×3×3 k-mesh, spin-polarised) to 4.1 min (71 atoms, 180 k-points) on 16 vCPUs, summing to 20 min.", "r²SCAN relaxation in a fixed cell, 21 runs (3×3×3 k-mesh): from 16 s (72 atoms, 5 steps) to 2.3 min (72 atoms, 7 steps) on 16 vCPUs, summing to 19 min.", "Together these used 10 vCPU-hours.", "Its runs, timed or not, include those on the perfect crystal, but not any shared ones behind its elements' energies and its competing phases."]}}